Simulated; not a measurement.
{"formula": "SmCrO3", "space_group": "Pnma", "property": "relaxed structure and ground state", "method": {"name": "optB88-vdW", "program": "VASP 6.6.1", "in_general": "The crystal is relaxed with density functional theory in VASP, a plane-wave PAW code, using optB88-vdW, a nonlocal van der Waals functional, with spin. DFT starts from a learned potential's guess (PET-MAD or PET-OMat) where that lies near the starting structure, and from the starting structure too where the guess goes far. A few collinear magnetic orders are tried wherever a moment survives, and the relaxation keeps the starting symmetry unless such an order lowers it. All this is at 0 K, for perfectly ordered crystals, without zero-point energy, spin–orbit coupling or a Hubbard U. VASP gives the energies, forces and stresses, and our own optimiser moves the atoms and the cell, with the stress corrected for the finite cutoff.", "caveats": ["Sm's empty 4f level may really lie below the conduction band, and narrow the gap.", "Holding 4f in the core can leave false steps in formation energy against La and Lu, which keep it in the valence. We haven't measured them in optB88-vdW. A frozen 4f shell overstates the lanthanides' contraction. In our r²SCAN tests against measured cells, insulators' volumes were typically 2% too large with Pr or Nd and 1 to 2% too small with Dy to Tm, against 0.5% too large with Y, La or Lu.", "This functional's exchange is a GGA's, which makes a magnetic insulator's gap far too narrow, or closes it. In our test rev-vdW-DF2 gave NiCl₂ 1.0 eV, where HSE06 gave 4.2.", "Our PAW files hold the 4f electrons of Sm in the core, as those of a trivalent ion, so its 4f moments and levels are left out unless a method treats that shell by name."]}, "notes": ["Sm is calculated as trivalent, with its 4f electrons held in the core, so their moment and levels are left out.", "This functional's exchange is a GGA's, which makes a magnetic insulator's gap far too narrow, or closes it. In our test rev-vdW-DF2 gave NiCl₂ 1.0 eV, where HSE06 gave 4.2."], "structure": {"cell": {"a": 5.558, "b": 7.656, "c": 5.352}, "sites": [["Sm", "4c", 0.0587, 0.25, 0.4861], ["Cr", "4a", 0, 0, 0], ["O", "4c", 0.4766, 0.25, 0.5892], ["O", "8d", 0.2046, 0.5466, 0.7014]], "relaxed_in": "optB88-vdW", "starting_structure": "a calculated one from the Materials Project", "before_relaxation": {"space_group": "Pnma", "cell": {"a": 5.547, "b": 7.654, "c": 5.352}, "sites": [["Sm", "4c", 0.058, 0.25, 0.4856], ["Cr", "4a", 0, 0, 0], ["O", "4c", 0.474, 0.25, 0.5926], ["O", "8d", 0.2038, 0.5486, 0.7014]]}}, "values": {"volume_Å3_per_atom": 11.39, "density_g_per_cm3": 7.3, "formation_energy_eV_per_atom": -3.064, "band_gap_eV": 1.52, "least_direct_gap_eV": 1.55, "magnetic_order_without_4f_moments": "antiferromagnetic", "net_spin_moment_without_4f_moments_μB_per_formula_unit": 0.0, "largest_atomic_spin_moment_without_4f_moments_μB": 2.25}, "notes_on_the_results": {"notes": ["Relaxed SmCrO₃: space group Pnma, 20 atoms in the primitive cell, 11.39 Å³ per atom, 7.30 g/cm³", "Neighbours: Sm has 8 O at 2.32 to 2.67 Å [1 more O at 3.11 Å]. Cr has 6 O (2 at 1.98, 2 at 1.99 and 2 at 2.00 Å) [CrO₆ octahedron]. O1 has 2 Cr at 1.98 Å (151° apart) and 2 Sm at 2.32 and 2.39 Å. O2 has 2 Cr at 1.99 and 2.00 Å (150° apart) and 3 Sm (1 at 2.36, 1 at 2.54 and 1 at 2.67 Å). The shortest Sm–Cr distance is 3.11 Å, Sm–Sm 3.76 Å and Cr–Cr 3.83 Å.", "Formation energy: −3.064 eV per atom, from rhombohedral Sm (space group R-3m), antiferromagnetic bcc Cr (space group Im-3m) and O₂ molecules.", "Holding 4f in the core can leave false steps in formation energy against La and Lu, which keep it in the valence. We haven't measured them in optB88-vdW. A frozen 4f shell overstates the lanthanides' contraction. In our r²SCAN tests against measured cells, insulators' volumes were typically 2% too large with Pr or Nd and 1 to 2% too small with Dy to Tm, against 0.5% too large with Y, La or Lu. Sm's empty 4f level may really lie below the conduction band, and narrow the gap.", "Magnetism: antiferromagnetic, with no net moment. Spins are opposed in all of the Cr–Cr pairs at 3.83 Å and in all at 3.86 Å. The spins form alternating (110) layers, 2.2 Å apart. The pairs that O bridges at over 140° are Cr–O–Cr at 3.83 Å (151°) and 3.86 Å (150°), all opposed. The moments within atomic spheres, whose radii are about 0.4 of each atom's shortest bond and so grow with it, are Cr ±2.25 μB. Sm's 4f moment is left out, since its 4f electrons are held in the core.", "This is the lowest state found from 18 collinear starts. On the structure relaxed from parallel spins, rougher runs with fewer k-points give the states these energies in meV per Cr, by the share of Cr–Cr pairs that are opposed: this order (all at 3.84 Å, all at 3.87 Å and none at 5.36 Å), −60; half at 3.84 Å, all at 3.87 Å and none at 5.36 Å, −50; all at 3.84 Å, half at 3.87 Å and all at 5.36 Å, −46; all at 3.84 Å, half at 3.87 Å and none at 5.36 Å, −42; parallel, 0. With each relaxed and with the full k-points, this state lies 65 meV per Cr below parallel spins. The list leaves out further states, from −42 up.", "Band gap (optB88-vdW): 1.52 eV, indirect, from the zone-boundary point k = (0.5, 0, 0.5) to Γ. The least direct gap is 1.55 eV, at Γ. Here k is in the reciprocal axes of the conventional cell."]}, "run_times": {"this_calculation": ["The learned potential PET-OMat, first guess at the structure, which DFT may not use (20 atoms): 10 s on 4 vCPUs (AMD EPYC).", "VASP, optB88-vdW single point, 23 runs: from 48 s (20 atoms, 24 k-points, light settings) to 7.4 min (40 atoms, 16 k-points, spin-polarised, light settings) on 32 vCPUs, summing to 65 min.", "The learned potential PET-OMat, finite-difference Hessian to precondition DFT's relaxation, 3 runs: from 12 s (20 atoms) to 16 s (40 atoms) on 4 vCPUs (Intel Xeon), summing to 42 s.", "VASP, optB88-vdW relaxation, 3 runs (spin-polarised): from 2.7 min (20 atoms, 24 k-points, 3 steps) to 13 min (40 atoms, 12 k-points, 4 steps) on 32 vCPUs, summing to 20 min.", "VASP, optB88-vdW single point with band energies (20 atoms, 96 k-points, bands at 166 k-points, spin-polarised): 16 min on 32 vCPUs (AMD EPYC).", "Together these used 54 vCPU-hours."]}}